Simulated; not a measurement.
{"reaction": "GaH2(NMe2) → GaH3 + MeN=CH2", "what": "β-Hydride elimination from NMe2 in (dimethylamido)dihydridogallium, in the gas", "ligands": {"NMe2": "dimethylamido"}, "about": "Each species is calculated as one uncharged molecule in vacuum, in its lowest form found, whatever its form in a real solid, liquid or vapour. Molecules are chosen to fill series, and some have never been made.", "series": ["β-Hydride elimination from NMe2 in MH2(NMe2), in the gas", "β-Hydride elimination from X in GaH2X, in the gas", "β-Hydride elimination from NMe2 in Ga(NMe2)Z2, in the gas"], "method": {"program": "The DFT code, in Gaussian basis sets, with all electrons and scalar relativity (X2C).", "structures": "Shapes, conformers and spins were searched with the learned potential OrbMol-v2. The lowest few of each spin were then relaxed in PBE0-D3(BJ), which also gave the harmonic vibrations. That used x2c-TZVPPall on C and H, and the energies' basis on other atoms.", "energies": "Single points on those structures, each with a search for lower electronic states, in x2c-TZVPPall (quadruple zeta from K on) with added diffuse functions, and with no counterpoise correction. Open shells are unrestricted, and so is a singlet where that lowers it. Each species has the spin that is lowest in ωB97M-V, which is the main method. ωB97M(2) is a double hybrid.", "CCSD(T)": "On restricted Hartree–Fock orbitals, in x2c-TZVPPall, plus MP2's change on going to x2c-QZVPPall with added diffuse functions. Hf to Hg instead have cc-pwCVTZ-PP and cc-pwCVQZ-PP, with core potentials. The valence is correlated, with any shells just under it, and the rest is frozen. It isn't extrapolated to a complete basis.", "thermal_terms": "An ideal gas at 1 bar, of rigid rotors with PBE0-D3(BJ)'s unscaled harmonic vibrations. The entropy of modes under about 100 cm⁻¹ is damped by Grimme's formula. Only one conformer counts, so entropies and free energies of floppy molecules are rough. All the methods share these terms, and the spin–orbit shift.", "charges_and_bond_orders": "Intrinsic charges and spin populations come from the DFT code's own form of intrinsic atomic orbitals, and bond orders are Wiberg–Mayer indices in similar orbitals.", "spin_orbit_coupling": "Only degenerate radicals' first-order lowering is counted, from their PBE0 orbitals, or for a free atom from the DFT code's built-in PBE atom."}, "check_against_measurements": "This kind of step is unchecked, as the check had no such case. On 16 measured enthalpies of reductive elimination (of H2, CH4, SiH4 or a halogen, mostly from groups 13 and 14), ωB97M-V is off by a mean of 11 kJ/mol (3.7%), and passes the marks that were set beforehand.", "check_of_the_search": "Of 139 random reactions that were searched again, with 2.5 times the effort and other random starts, 0 of 263 species and 2 of 32 saddles came out over 4 kJ/mol lower. The largest fall in a barrier was 41 kJ/mol (13%). The reaction enthalpies moved by a mean of 0.1 kJ/mol (0.04%). That leaves out 1 whose repeat hadn't ended.", "products_less_reactants": {"enthalpy_at_298_K_kJ_per_mol": {"ωB97M-V": 144.2, "PBE0-D3(BJ)": 156.4, "r²SCAN-D4": 153.7, "ωB97M(2)": 150.4, "CCSD(T)": 149.0}, "agreement": "The 5 values agree on its sign. They span 12 kJ/mol, or 8% of ωB97M-V's.", "its_parts_kJ_per_mol": {"ωB97M-V electronic energy": 163.4, "spin–orbit shift": 0.0, "PBE0-D3(BJ) zero-point energy": -23.0, "heating to 298 K": 3.7}, "PBE0-D3(BJ)_entropy_at_298_K_J_per_mol_K": 155, "ωB97M-V_Gibbs_energy_at_1_bar_kJ_per_mol": {"298 K": 98, "500 K": 67, "700 K": 37}, "D3(BJ)_dispersion's_part_of_PBE0's_value_kJ_per_mol": 7.6}, "barrier": {"path": "One step, in the reactant's spin, in which a hydrogen moves from the ligand's β carbon to the centre, through a four-membered ring. No other mechanism was searched, and one may be faster.", "search": "It's the lowest found in 16 tries with the learned potential OrbMol-v2, refined in PBE0-D3(BJ). It was followed downhill to both sides in PBE0-D3(BJ) too.", "check_against_measurements": "This reaction counts as unchecked, as the check had too few cases like it. A check on 9 measured activation energies (of β-hydride elimination from alkyls of B, Al and Ga, and of the decay of SiH4, Si2H6 and GeH4) missed its marks, as only 5 gave a saddle in PBE0. With ωB97M-V added for such saddles, 9 of the same cases give one, and ωB97M-V is off by a mean of 10 kJ/mol (6.3%), and most on Si2H6, whose saddle lies under its products. Its changes between like molecules are 83% off, and too few are clear for a verdict.", "from_the_separate_reactants_to_the_saddle_without_tunnelling": {"enthalpy_at_298_K_kJ_per_mol": {"ωB97M-V": 162.3, "PBE0-D3(BJ)": 158.4, "r²SCAN-D4": 146.8, "ωB97M(2)": 165.6, "CCSD(T)": 163.2}, "agreement": "The 5 values agree on its sign. They span 19 kJ/mol, or 12% of ωB97M-V's.", "its_parts_kJ_per_mol": {"ωB97M-V electronic energy": 177.4, "spin–orbit shift": 0.0, "PBE0-D3(BJ) zero-point energy": -14.0, "heating to 298 K": -1.1}, "PBE0-D3(BJ)_entropy_at_298_K_J_per_mol_K": 4, "ωB97M-V_Gibbs_energy_at_1_bar_kJ_per_mol": {"298 K": 161, "500 K": 160, "700 K": 160}, "D3(BJ)_dispersion's_part_of_PBE0's_value_kJ_per_mol": -0.8}, "saddle_in_PBE0-D3(BJ)": {"imaginary_wavenumber_cm⁻¹": 665, "breaking": [{"bond": "C–H", "length_Å": 1.718, "order": 0.28}, {"bond": "Ga–N", "length_Å": 2.072, "order": 0.5}], "forming": [{"bond": "Ga–H", "length_Å": 1.696, "order": 0.55}], "moving_hydrogen's_intrinsic_charge_e": -0.12, "centre's_intrinsic_charge_e": 0.44, "atoms_Å": "Ga 0.000 0.000 0.000; H 0.079 0.799 -1.311; H -1.137 -0.690 0.771; C 0.517 0.686 2.843; N 0.998 1.012 1.508; C 1.989 0.249 1.073; H -0.427 1.198 3.025; H 1.239 1.030 3.590; H 0.356 -0.389 2.991; H 1.337 -1.035 0.135; H 2.559 0.594 0.215; H 2.500 -0.463 1.725"}}, "rates": {"method": "Transition-state theory for this one path, with no tunnelling or recrossing. It's capped where the step or its reverse would outrun the collisions of hard spheres 5 Å across. It's the forward rate alone, in the high-pressure limit, so a small molecule at a reactor's pressure can be far slower, and a surface far faster. The rates aren't checked against measurements, and an error of 10 kJ/mol changes one 8-fold at 300 °C. The methods share their entropies, whose error can be tenfold too, and isn't in the spread.", "200 °C": {"log10_of_the_rate_per_s": {"ωB97M-V": -4.7, "PBE0-D3(BJ)": -4.3, "r²SCAN-D4": -3.0, "ωB97M(2)": -5.1, "CCSD(T)": -4.8}, "spread_across_methods_in_powers_of_ten": 2.1, "in_ωB97M-V": {"set_by": "the saddle", "ΔH_kJ_per_mol": 162, "log10_of_the_prefactor_of_exp(−ΔH/RT)_per_s": 13.1}}, "300 °C": {"log10_of_the_rate_per_s": {"ωB97M-V": -1.5, "PBE0-D3(BJ)": -1.2, "r²SCAN-D4": -0.1, "ωB97M(2)": -1.8, "CCSD(T)": -1.6}, "spread_across_methods_in_powers_of_ten": 1.7, "in_ωB97M-V": {"set_by": "the saddle", "ΔH_kJ_per_mol": 162, "log10_of_the_prefactor_of_exp(−ΔH/RT)_per_s": 13.2}}, "400 °C": {"log10_of_the_rate_per_s": {"ωB97M-V": 0.7, "PBE0-D3(BJ)": 1.0, "r²SCAN-D4": 1.9, "ωB97M(2)": 0.5, "CCSD(T)": 0.7}, "spread_across_methods_in_powers_of_ten": 1.5, "in_ωB97M-V": {"set_by": "the saddle", "ΔH_kJ_per_mol": 162, "log10_of_the_prefactor_of_exp(−ΔH/RT)_per_s": 13.3}}}, "species": [{"species": "GaH2(NMe2)", "name": "(dimethylamido)dihydridogallium", "formula": "C2H8GaN", "spin": "singlet", "starts_relaxed": {"by the learned potential": 24, "by DFT, until clearly higher": 1}, "in_PBE0-D3(BJ)": {"bonds_to_the_centre": [{"ligand": "H", "count": 2, "distances_Å": {"Ga–H": 1.546}, "bond_order": 0.94, "relaxed_force_constant_N_per_m": 233, "ligand's_intrinsic_charge_e": -0.15}, {"ligand": "NMe2", "count": 1, "distances_Å": {"Ga–N": 1.81}, "bond_order": 1.08, "relaxed_force_constant_N_per_m": 375, "ligand's_intrinsic_charge_e": -0.27}], "angles_degrees": {"H–Ga–H": [128], "H–Ga–N": [116]}, "centre's_charge_e": {"intrinsic": 0.57, "Bader": 1.29}, "dipole_moment_D": 0.69, "highest_filled_level_eV": -6.34, "orbital_gap_eV": 5.43, "zero_point_energy_kJ_per_mol": 251.4, "entropy_at_298_K_J_per_mol_K": 323, "strongest_harmonic_infrared_bands_[cm⁻¹,km/mol]": [[728, 130], [1026, 75], [2010, 287], [2980, 209], [3012, 96]], "atoms_Å": "Ga 0.000 0.000 0.000; H 0.446 -0.295 -1.451; H -1.437 0.140 0.553; C 1.104 0.490 2.603; N 1.331 0.209 1.209; C 2.729 0.117 0.876; H 0.036 0.555 2.815; H 1.566 1.442 2.902; H 1.530 -0.291 3.247; H 2.858 -0.095 -0.186; H 3.259 1.052 1.102; H 3.227 -0.682 1.443"}}, {"species": "GaH3", "name": "gallium trihydride", "formula": "H3Ga", "spin": "singlet", "starts_relaxed": {"by the learned potential": 16, "by DFT, until clearly higher": 3}, "in_PBE0-D3(BJ)": {"bonds_to_the_centre": [{"ligand": "H", "count": 3, "distances_Å": {"Ga–H": 1.554}, "bond_order": 0.95, "relaxed_force_constant_N_per_m": 228, "ligand's_intrinsic_charge_e": -0.16}], "angles_degrees": {"H–Ga–H": [120]}, "centre's_charge_e": {"intrinsic": 0.47, "Bader": 1.18}, "dipole_moment_D": 0.0, "highest_filled_level_eV": -8.59, "orbital_gap_eV": 6.77, "zero_point_energy_kJ_per_mol": 49.2, "entropy_at_298_K_J_per_mol_K": 218, "strongest_harmonic_infrared_bands_[cm⁻¹,km/mol]": [[732, 157], [766, 275], [1989, 496]], "atoms_Å": "Ga 0.000 0.000 0.000; H 0.301 0.939 -1.200; H 1.107 -0.299 1.048; H -1.408 -0.639 0.152"}}, {"species": "MeN=CH2", "name": "N-methylmethanimine", "formula": "C2H5N", "smiles": "C=NC", "spin": "singlet"}], "run_times": ["search over shapes, conformers and spins, with the learned potential OrbMol-v2, 3 runs (4 to 12 atoms): 14 to 53 s each on 4 vCPUs (AMD EPYC).", "PBE0-D3(BJ) relaxations and vibrations, in the DFT code, 3 runs (4 to 12 atoms): 34 to 121 s each on 4 vCPUs (AMD EPYC).", "single points in four functionals, with PBE0's charges and bond orders, in the DFT code, 4 runs (4 to 12 atoms): 22 to 88 s each on 4 vCPUs (AMD EPYC).", "CCSD(T) in a triple-zeta basis, and MP2 in a quadruple-zeta one, in the DFT code, 2 runs (12 atoms): 33 to 34 s each on 16 vCPUs (AMD EPYC).", "CCSD(T) in a triple-zeta basis, and MP2 in a quadruple-zeta one, in the DFT code (4 atoms): 6 s on 4 vCPUs (AMD EPYC).", "CCSD(T) in a triple-zeta basis, and MP2 in a quadruple-zeta one, in the DFT code (8 atoms): 6 s on 8 vCPUs (AMD EPYC).", "search for the saddle point, with the learned potential OrbMol-v2 (12 atoms): 85 s on 4 vCPUs (Intel Xeon).", "PBE0-D3(BJ) saddle search and vibrations, in the DFT code (12 atoms): 268 s on 4 vCPUs (AMD EPYC)."]}